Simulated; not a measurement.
{"material": "amorphous Tb₀.₇P₀.₃O₁.₁N₀.₄₇ on GaN", "family": "amorphous insulators on GaN and silicon carbide", "design": {"channel": "GaN", "host": "Tb", "guest": "P", "share": 0.3, "nitrogen": 0.3}, "what": "one periodic stack of amorphous Tb₀.₇P₀.₃O₁.₁N₀.₄₇ and GaN(0001), with two interfaces", "formula": "Ga120Tb30H18N143O52P13", "method": "Quenched from the melt with the learned potential PET-MAD, and partly relaxed in r²SCAN (our DFT code) with the channel's inner planes held. The barriers use this stack's line-up, HSE06 edges for the channel, and dielectric-dependent PBE0 edges for the vibrating glass. The channel is two mirrored halves, whose backs are capped with hydrogen and face each other across a gap.", "check_against_measurements": {"summary": "Barriers for holes were compared with 18 photoemission values from three groups, mostly of simple oxides on GaN. A change of insulator within one group's values was 0.63 eV off, against 1.03 eV for predicting no change, but among the metal oxides alone it was hardly better than predicting no change. Barriers for electrons failed the same check (1.6 eV off, no better than no change), and oxynitrides, the interface's own dipole and the other properties are unchecked.", "properties": {"barrier for holes": {"bar": "missed, with an error in a change of 0.63 eV, where 0.5 was allowed and predicting no change gives 1.03", "least_change_taken_as_resolved": "0.65 eV"}}, "failed": {"barrier for electrons": "an error in a change of 1.63 eV, against a bar of 0.50 and 1.60 for predicting no change"}}, "known_limit": "Against 12 measured cases on GaN and SiC, ten of this method's conduction edges were within about 0.8 eV, as often high as low. MgO's was about 3 eV too low, and that of an oxide of Al and Ti 1.5 eV too high. So a change in the barrier for electrons between insulators was no better than predicting none. Where our DFT code holds a lanthanide's 4f shell in the core, it uses pslibrary's PAW files with an added f projector. That projector was set by agreement with VASP, so a repeat in VASP isn't wholly independent.", "caveats": ["The learned potential treated Tb as Y. DFT has Tb with its 4f shell in the core, so the edges leave out any 4f levels.", "By our own rule, a cell is partly crystallised if its cations' strongest Bragg peak is over half a perfect crystal's. Glassy ones have 0.15 to 0.4 of it, and some lie between.", "The hybrid's gaps of these glasses can miss those of real films by about 2 eV either way. Silica's is 9.9 eV against a measured 8.9 (Afanas'ev and Stesmans, 2000), and MgO's barriers on GaN are 2.3 eV for holes and 0.1 for electrons, against a measured 1.2 and 2.8 (Supardan and colleagues, 2019)."], "quench_ps": 13.8, "partly_crystallised": false, "strongest_bragg_peak_of_the_cations": 0.252, "barriers_ev": {"electrons": 2.944, "holes": -1.319}, "r2scan_gap_at_one_k_point_ev": 0.571, "largest_force_left_ev_angstrom": 0.121, "structure_from_learned_potential": {"lattice_angstrom": [[9.567, 5.524, 0.0], [-9.567, 5.524, 0.0], [0.0, 0.0, 47.418]], "sites_fractional": [["Ga", 0.0076, 0.5075, 0.5884], ["Ga", 0.1734, 0.8436, 0.5924], ["Ga", 0.998, 0.0009, 0.5945], ["Ga", 0.1631, 0.3339, 0.5897], ["Ga", 0.3413, 0.6747, 0.5929], ["Ga", 0.3307, 0.1738, 0.5938], ["Ga", 0.4999, 0.4995, 0.5905], ["Ga", 0.6678, 0.8304, 0.5902], ["Ga", 0.5018, 0.0019, 0.5941], ["Ga", 0.6661, 0.3341, 0.5841], ["Ga", 0.8316, 0.6675, 0.5894], ["Ga", 0.8368, 0.1772, 0.5932], ["N", 0.1752, 0.6766, 0.5786], ["N", 0.3395, 0.0104, 0.5791], ["N", 0.1624, 0.1661, 0.5785], ["N", 0.3332, 0.5029, 0.5793], ["N", 0.5046, 0.8382, 0.5782], ["N", 0.4988, 0.3335, 0.5772], ["N", 0.6656, 0.6638, 0.576], ["N", 0.833, 0.0052, 0.5801], ["N", 0.6666, 0.167, 0.5786], ["N", 0.8356, 0.502, 0.578], ["N", 0.9996, 0.8348, 0.5789], ["N", 0.0, 0.3374, 0.5761], ["Ga", 0.1694, 0.6694, 0.5369], ["Ga", 0.3348, 0.002, 0.5377], ["Ga", 0.1658, 0.1657, 0.5372], ["Ga", 0.3331, 0.5009, 0.5371], ["Ga", 0.5005, 0.8341, 0.537], ["Ga", 0.4975, 0.3326, 0.5358], ["Ga", 0.6663, 0.6663, 0.5357], ["Ga", 0.8342, 0.0011, 0.5378], ["Ga", 0.6664, 0.1639, 0.5365], ["Ga", 0.8349, 0.5016, 0.5355], ["Ga", 0.0009, 0.8348, 0.5373], ["Ga", 0.9996, 0.3328, 0.5359], ["N", 0.0, 0.5, 0.5234], ["N", 0.1667, 0.8333, 0.5234], ["N", 0.0, 0.0, 0.5234], ["N", 0.1667, 0.3333, 0.5234], ["N", 0.3333, 0.6667, 0.5234], ["N", 0.3333, 0.1667, 0.5234], ["N", 0.5, 0.5, 0.5234], ["N", 0.6667, 0.8333, 0.5234], ["N", 0.5, 0.0, 0.5234], ["N", 0.6667, 0.3333, 0.5234], ["N", 0.8333, 0.6667, 0.5234], ["N", 0.8333, 0.1667, 0.5234], ["Ga", 0.0, 0.5, 0.4822], ["Ga", 0.1667, 0.8333, 0.4822], ["Ga", 0.0, 0.0, 0.4822], ["Ga", 0.1667, 0.3333, 0.4822], ["Ga", 0.3333, 0.6667, 0.4822], ["Ga", 0.3333, 0.1667, 0.4822], ["Ga", 0.5, 0.5, 0.4822], ["Ga", 0.6667, 0.8333, 0.4822], ["Ga", 0.5, 0.0, 0.4822], ["Ga", 0.6667, 0.3333, 0.4822], ["Ga", 0.8333, 0.6667, 0.4822], ["Ga", 0.8333, 0.1667, 0.4822], ["N", 0.1667, 0.6667, 0.4687], ["N", 0.3333, 1.0, 0.4687], ["N", 0.1667, 0.1667, 0.4687], ["N", 0.3333, 0.5, 0.4687], ["N", 0.5, 0.8333, 0.4687], ["N", 0.5, 0.3333, 0.4687], ["N", 0.6667, 0.6667, 0.4687], ["N", 0.8333, 1.0, 0.4687], ["N", 0.6667, 0.1667, 0.4687], ["N", 0.8333, 0.5, 0.4687], ["N", 0.0, 0.8333, 0.4687], ["N", 1.0, 0.3333, 0.4687], ["Ga", 0.1667, 0.6667, 0.4274], ["Ga", 0.3333, 1.0, 0.4274], ["Ga", 0.1667, 0.1667, 0.4274], ["Ga", 0.3333, 0.5, 0.4274], ["Ga", 0.5, 0.8333, 0.4274], ["Ga", 0.5, 0.3333, 0.4274], ["Ga", 0.6667, 0.6667, 0.4274], ["Ga", 0.8333, 1.0, 0.4274], ["Ga", 0.6667, 0.1667, 0.4274], ["Ga", 0.8333, 0.5, 0.4274], ["Ga", 0.0, 0.8333, 0.4274], ["Ga", 1.0, 0.3333, 0.4274], ["N", 0.0, 0.5, 0.4139], ["N", 0.1667, 0.8333, 0.4139], ["N", 0.0, 0.0, 0.4139], ["N", 0.1667, 0.3333, 0.4139], ["N", 0.3333, 0.6667, 0.4139], ["N", 0.3333, 0.1667, 0.4139], ["N", 0.5, 0.5, 0.4139], ["N", 0.6667, 0.8333, 0.4139], ["N", 0.5, 0.0, 0.4139], ["N", 0.6667, 0.3333, 0.4139], ["N", 0.8333, 0.6667, 0.4139], ["N", 0.8333, 0.1667, 0.4139], ["Ga", 0.0, 0.5, 0.3726], ["Ga", 0.1667, 0.8333, 0.3726], ["Ga", 0.0, 0.0, 0.3726], ["Ga", 0.1667, 0.3333, 0.3726], ["Ga", 0.3333, 0.6667, 0.3726], ["Ga", 0.3333, 0.1667, 0.3726], ["Ga", 0.5, 0.5, 0.3726], ["Ga", 0.6667, 0.8333, 0.3726], ["Ga", 0.5, 0.0, 0.3726], ["Ga", 0.6667, 0.3333, 0.3726], ["Ga", 0.8333, 0.6667, 0.3726], ["Ga", 0.8333, 0.1667, 0.3726], ["N", 0.1667, 0.6667, 0.3591], ["N", 0.3333, 1.0, 0.3591], ["N", 0.1667, 0.1667, 0.3591], ["N", 0.3333, 0.5, 0.3591], ["N", 0.5, 0.8333, 0.3591], ["N", 0.5, 0.3333, 0.3591], ["N", 0.6667, 0.6667, 0.3591], ["N", 0.8333, 1.0, 0.3591], ["N", 0.6667, 0.1667, 0.3591], ["N", 0.8333, 0.5, 0.3591], ["N", 0.0, 0.8333, 0.3591], ["N", 1.0, 0.3333, 0.3591], ["H", 0.3333, 1.0, 0.3376], ["H", 0.1667, 0.1667, 0.3376], ["H", 0.3333, 0.5, 0.3376], ["H", 0.5, 0.8333, 0.3376], ["H", 0.6667, 0.6667, 0.3376], ["H", 0.6667, 0.1667, 0.3376], ["H", 0.8333, 0.5, 0.3376], ["H", 0.0, 0.8333, 0.3376], ["H", 1.0, 0.3333, 0.3376], ["Ga", 0.9947, 0.5145, 0.9993], ["Ga", 0.1436, 0.8014, 0.0007], ["Ga", 0.0036, 0.9968, 0.9984], ["Ga", 0.1873, 0.3432, 0.9954], ["Ga", 0.339, 0.6646, 0.0035], ["Ga", 0.3279, 0.1602, 0.9974], ["Ga", 0.5193, 0.506, 0.9984], ["Ga", 0.6685, 0.8323, 0.0085], ["Ga", 0.4933, 0.9937, 0.0013], ["Ga", 0.6619, 0.3273, 0.9989], ["Ga", 0.8102, 0.652, 0.9965], ["Ga", 0.8361, 0.172, 0.0063], ["N", 0.1723, 0.6591, 0.0162], ["N", 0.3206, 0.9862, 0.0116], ["N", 0.1655, 0.1679, 0.0121], ["N", 0.347, 0.5023, 0.0135], ["N", 0.5028, 0.8356, 0.015], ["N", 0.4951, 0.3259, 0.0125], ["N", 0.6686, 0.6711, 0.0178], ["N", 0.8373, 0.0033, 0.0124], ["N", 0.6624, 0.1598, 0.0136], ["N", 0.8217, 0.4938, 0.0141], ["N", 0.9876, 0.8231, 0.0125], ["N", 0.0058, 0.342, 0.0094], ["Ga", 0.1673, 0.6664, 0.0563], ["Ga", 0.3303, 0.9986, 0.054], ["Ga", 0.1675, 0.1677, 0.0536], ["Ga", 0.3358, 0.4994, 0.0545], ["Ga", 0.4989, 0.8335, 0.0565], ["Ga", 0.499, 0.3324, 0.0539], ["Ga", 0.667, 0.6646, 0.0572], ["Ga", 0.836, 0.0006, 0.0561], ["Ga", 0.6647, 0.1668, 0.0556], ["Ga", 0.8314, 0.4997, 0.0546], ["Ga", 0.9972, 0.8311, 0.0541], ["Ga", 0.0046, 0.338, 0.0541], ["N", 0.0, 0.5, 0.0683], ["N", 0.1667, 0.8333, 0.0683], ["N", 0.0, 0.0, 0.0683], ["N", 0.1667, 0.3333, 0.0683], ["N", 0.3333, 0.6667, 0.0683], ["N", 0.3333, 0.1667, 0.0683], ["N", 0.5, 0.5, 0.0683], ["N", 0.6667, 0.8333, 0.0683], ["N", 0.5, 0.0, 0.0683], ["N", 0.6667, 0.3333, 0.0683], ["N", 0.8333, 0.6667, 0.0683], ["N", 0.8333, 0.1667, 0.0683], ["Ga", 0.0, 0.5, 0.1095], ["Ga", 0.1667, 0.8333, 0.1095], ["Ga", 0.0, 0.0, 0.1095], ["Ga", 0.1667, 0.3333, 0.1095], ["Ga", 0.3333, 0.6667, 0.1095], ["Ga", 0.3333, 0.1667, 0.1095], ["Ga", 0.5, 0.5, 0.1095], ["Ga", 0.6667, 0.8333, 0.1095], ["Ga", 0.5, 0.0, 0.1095], ["Ga", 0.6667, 0.3333, 0.1095], ["Ga", 0.8333, 0.6667, 0.1095], ["Ga", 0.8333, 0.1667, 0.1095], ["N", 0.1667, 0.6667, 0.123], ["N", 0.3333, 1.0, 0.123], ["N", 0.1667, 0.1667, 0.123], ["N", 0.3333, 0.5, 0.123], ["N", 0.5, 0.8333, 0.123], ["N", 0.5, 0.3333, 0.123], ["N", 0.6667, 0.6667, 0.123], ["N", 0.8333, 1.0, 0.123], ["N", 0.6667, 0.1667, 0.123], ["N", 0.8333, 0.5, 0.123], ["N", 0.0, 0.8333, 0.123], ["N", 1.0, 0.3333, 0.123], ["Ga", 0.1667, 0.6667, 0.1643], ["Ga", 0.3333, 1.0, 0.1643], ["Ga", 0.1667, 0.1667, 0.1643], ["Ga", 0.3333, 0.5, 0.1643], ["Ga", 0.5, 0.8333, 0.1643], ["Ga", 0.5, 0.3333, 0.1643], ["Ga", 0.6667, 0.6667, 0.1643], ["Ga", 0.8333, 1.0, 0.1643], ["Ga", 0.6667, 0.1667, 0.1643], ["Ga", 0.8333, 0.5, 0.1643], ["Ga", 0.0, 0.8333, 0.1643], ["Ga", 1.0, 0.3333, 0.1643], ["N", 0.0, 0.5, 0.1778], ["N", 0.1667, 0.8333, 0.1778], ["N", 0.0, 0.0, 0.1778], ["N", 0.1667, 0.3333, 0.1778], ["N", 0.3333, 0.6667, 0.1778], ["N", 0.3333, 0.1667, 0.1778], ["N", 0.5, 0.5, 0.1778], ["N", 0.6667, 0.8333, 0.1778], ["N", 0.5, 0.0, 0.1778], ["N", 0.6667, 0.3333, 0.1778], ["N", 0.8333, 0.6667, 0.1778], ["N", 0.8333, 0.1667, 0.1778], ["Ga", 0.0, 0.5, 0.2191], ["Ga", 0.1667, 0.8333, 0.2191], ["Ga", 0.0, 0.0, 0.2191], ["Ga", 0.1667, 0.3333, 0.2191], ["Ga", 0.3333, 0.6667, 0.2191], ["Ga", 0.3333, 0.1667, 0.2191], ["Ga", 0.5, 0.5, 0.2191], ["Ga", 0.6667, 0.8333, 0.2191], ["Ga", 0.5, 0.0, 0.2191], ["Ga", 0.6667, 0.3333, 0.2191], ["Ga", 0.8333, 0.6667, 0.2191], ["Ga", 0.8333, 0.1667, 0.2191], ["N", 0.1667, 0.6667, 0.2326], ["N", 0.3333, 1.0, 0.2326], ["N", 0.1667, 0.1667, 0.2326], ["N", 0.3333, 0.5, 0.2326], ["N", 0.5, 0.8333, 0.2326], ["N", 0.5, 0.3333, 0.2326], ["N", 0.6667, 0.6667, 0.2326], ["N", 0.8333, 1.0, 0.2326], ["N", 0.6667, 0.1667, 0.2326], ["N", 0.8333, 0.5, 0.2326], ["N", 0.0, 0.8333, 0.2326], ["N", 1.0, 0.3333, 0.2326], ["H", 0.3333, 1.0, 0.2541], ["H", 0.1667, 0.1667, 0.2541], ["H", 0.3333, 0.5, 0.2541], ["H", 0.5, 0.8333, 0.2541], ["H", 0.6667, 0.6667, 0.2541], ["H", 0.6667, 0.1667, 0.2541], ["H", 0.8333, 0.5, 0.2541], ["H", 0.0, 0.8333, 0.2541], ["H", 1.0, 0.3333, 0.2541], ["Tb", 0.0129, 0.5823, 0.7663], ["P", 0.4117, 0.8254, 0.9439], ["O", 0.1258, 0.7315, 0.8708], ["N", 0.1622, 0.0039, 0.6807], ["N", 0.8552, 0.2401, 0.6317], ["O", 0.4422, 0.0754, 0.8194], ["Tb", 0.8882, 0.1007, 0.8488], ["O", 0.7499, 0.1329, 0.8228], ["O", 0.1618, 0.721, 0.7977], ["O", 0.1115, 0.2547, 0.8382], ["O", 0.911, 0.1221, 0.6874], ["O", 0.9208, 0.9235, 0.8008], ["Tb", 0.4541, 0.5398, 0.9331], ["Tb", 0.7725, 0.5062, 0.9353], ["Tb", 0.1439, 0.1704, 0.9324], ["N", 0.7719, 0.1621, 0.8845], ["N", 0.1367, 0.9898, 0.9056], ["O", 0.901, 0.7056, 0.9134], ["P", 0.0047, 0.3678, 0.6398], ["P", 0.4776, 0.3653, 0.885], ["O", 0.3755, 0.6971, 0.9638], ["Tb", 0.3563, 0.0449, 0.66], ["N", 0.1595, 0.5384, 0.729], ["Tb", 0.9889, 0.8226, 0.8735], ["O", 0.6167, 0.3689, 0.7287], ["O", 0.804, 0.6454, 0.6301], ["Tb", 0.1161, 0.4803, 0.9372], ["Tb", 0.1896, 0.9472, 0.7221], ["P", 0.664, 0.6401, 0.6406], ["N", 0.3242, 0.2161, 0.6324], ["Tb", 0.9822, 0.3152, 0.7184], ["O", 0.7843, 0.4569, 0.787], ["P", 0.8726, 0.7495, 0.7294], ["O", 0.6717, 0.6521, 0.6727], ["O", 0.5302, 0.3204, 0.8589], ["O", 0.8493, 0.3886, 0.7388], ["N", 0.3846, 0.4274, 0.751], ["O", 0.936, 0.733, 0.7011], ["O", 0.512, 0.3185, 0.6704], ["Tb", 0.3781, 0.8591, 0.8054], ["N", 0.0179, 0.6385, 0.9681], ["N", 0.8161, 0.8628, 0.851], ["O", 0.0203, 0.4323, 0.798], ["N", 0.559, 0.3904, 0.9141], ["P", 0.6962, 0.2913, 0.7279], ["O", 0.99, 0.9898, 0.6332], ["N", 0.3102, 0.2427, 0.89], ["O", 0.609, 0.9631, 0.7181], ["N", 0.6467, 0.5757, 0.9657], ["O", 0.4215, 0.0331, 0.714], ["Tb", 0.0566, 0.5817, 0.8366], ["P", 0.8416, 0.8016, 0.8223], ["O", 0.2839, 0.5668, 0.9088], ["Tb", 0.3263, 0.7643, 0.882], ["O", 0.391, 0.706, 0.6317], ["N", 0.2637, 0.5793, 0.8451], ["P", 0.2687, 0.0722, 0.8849], ["Tb", 0.3685, 0.6346, 0.7492], ["Tb", 0.8036, 0.2612, 0.7862], ["O", 0.2063, 0.0336, 0.8542], ["O", 0.7008, 0.6904, 0.808], ["Tb", 0.5774, 0.1019, 0.8557], ["Tb", 0.6793, 0.8214, 0.7042], ["O", 0.1214, 0.3357, 0.6287], ["Tb", 0.0714, 0.8329, 0.94], ["Tb", 0.0058, 0.0576, 0.7647], ["N", 0.2416, 0.3854, 0.957], ["P", 0.4174, 0.3543, 0.6515], ["P", 0.907, 0.2966, 0.8952], ["O", 0.6723, 0.7696, 0.6271], ["Tb", 0.5093, 0.6601, 0.835], ["Tb", 0.6156, 0.4958, 0.779], ["O", 0.671, 0.302, 0.9612], ["O", 0.2057, 0.2311, 0.7874], ["Tb", 0.2693, 0.5837, 0.683], ["N", 0.5289, 0.4947, 0.6304], ["O", 0.4342, 0.2561, 0.7774], ["O", 0.5911, 0.8684, 0.6657], ["O", 0.5029, 0.8227, 0.9206], ["N", 0.2182, 0.141, 0.7405], ["N", 0.5114, 0.9935, 0.6341], ["Tb", 0.2056, 0.3979, 0.8742], ["O", 0.321, 0.142, 0.9586], ["O", 0.419, 0.6799, 0.794], ["Tb", 0.1109, 0.163, 0.6639], ["O", 0.0327, 0.51, 0.6276], ["O", 0.274, 0.8091, 0.9326], ["O", 0.9275, 0.7275, 0.8292], ["O", 0.4283, 0.8952, 0.756], ["O", 0.4888, 0.9674, 0.9609], ["O", 0.1848, 0.8737, 0.6302], ["Tb", 0.4935, 0.1681, 0.9333], ["Tb", 0.7263, 0.1039, 0.6676], ["N", 0.4012, 0.0509, 0.8905], ["N", 0.0314, 0.2748, 0.9095], ["O", 0.465, 0.6511, 0.7088], ["O", 0.9334, 0.198, 0.7578], ["O", 0.7238, 0.2521, 0.6982], ["N", 0.3323, 0.8129, 0.6737], ["O", 0.8997, 0.906, 0.728], ["O", 0.8908, 0.3977, 0.9174], ["O", 0.9864, 0.3991, 0.8691], ["O", 0.0132, 0.9839, 0.9602], ["P", 0.5192, 0.0111, 0.7344], ["O", 0.9867, 0.7649, 0.7513], ["Tb", 0.2178, 0.4272, 0.8064], ["Tb", 0.3535, 0.212, 0.8234], ["Tb", 0.0091, 0.8227, 0.6562], ["N", 0.3286, 0.3953, 0.6723], ["O", 0.0417, 0.3996, 0.6715], ["O", 0.4345, 0.4474, 0.8171], ["Tb", 0.5104, 0.4677, 0.7075], ["P", 0.4492, 0.8436, 0.6512], ["N", 0.6283, 0.1583, 0.7491], ["P", 0.3152, 0.2668, 0.7612], ["N", 0.7103, 0.6527, 0.735], ["O", 0.4646, 0.5012, 0.8799], ["O", 0.4851, 0.8679, 0.8482]]}, "structure_after_r2scan": {"lattice_angstrom": [[9.567, 5.524, 0.0], [-9.567, 5.524, 0.0], [0.0, 0.0, 47.418]], "sites_fractional": [["Ga", 0.0076, 0.5059, 0.589], ["Ga", 0.1724, 0.8426, 0.5929], ["Ga", 0.9979, 0.0001, 0.5948], ["Ga", 0.1628, 0.3321, 0.5898], ["Ga", 0.3407, 0.6735, 0.5929], ["Ga", 0.3308, 0.1724, 0.5941], ["Ga", 0.4999, 0.4986, 0.5909], ["Ga", 0.6673, 0.8294, 0.5903], ["Ga", 0.5005, 1.0, 0.594], ["Ga", 0.6665, 0.3335, 0.5851], ["Ga", 0.8314, 0.6669, 0.5895], ["Ga", 0.8354, 0.1753, 0.5932], ["N", 0.1745, 0.6753, 0.5786], ["N", 0.3383, 0.009, 0.5789], ["N", 0.1624, 0.1649, 0.5783], ["N", 0.333, 0.5016, 0.5792], ["N", 0.5043, 0.8365, 0.5779], ["N", 0.4997, 0.3333, 0.5772], ["N", 0.6652, 0.6628, 0.5759], ["N", 0.8325, 0.0039, 0.5799], ["N", 0.666, 0.1662, 0.5783], ["N", 0.8361, 0.5014, 0.578], ["N", 0.9991, 0.8342, 0.5788], ["N", 0.9997, 0.3363, 0.576], ["Ga", 0.1693, 0.6695, 0.5373], ["Ga", 0.3346, 0.0019, 0.538], ["Ga", 0.1657, 0.1654, 0.5375], ["Ga", 0.3331, 0.5008, 0.5374], ["Ga", 0.5005, 0.834, 0.5372], ["Ga", 0.4977, 0.3326, 0.5362], ["Ga", 0.6662, 0.6662, 0.5359], ["Ga", 0.8343, 0.001, 0.5381], ["Ga", 0.6662, 0.164, 0.5368], ["Ga", 0.8348, 0.5014, 0.536], ["Ga", 0.0009, 0.8348, 0.5376], ["Ga", 0.9996, 0.3328, 0.5361], ["N", 0.0, 0.5, 0.5234], ["N", 0.1667, 0.8333, 0.5234], ["N", 0.0, 0.0, 0.5234], ["N", 0.1667, 0.3333, 0.5234], ["N", 0.3333, 0.6667, 0.5234], ["N", 0.3333, 0.1667, 0.5234], ["N", 0.5, 0.5, 0.5234], ["N", 0.6667, 0.8333, 0.5234], ["N", 0.5, 0.0, 0.5234], ["N", 0.6667, 0.3333, 0.5234], ["N", 0.8333, 0.6667, 0.5234], ["N", 0.8333, 0.1667, 0.5234], ["Ga", 0.0, 0.5, 0.4822], ["Ga", 0.1667, 0.8333, 0.4822], ["Ga", 0.0, 0.0, 0.4822], ["Ga", 0.1667, 0.3333, 0.4822], ["Ga", 0.3333, 0.6667, 0.4822], ["Ga", 0.3333, 0.1667, 0.4822], ["Ga", 0.5, 0.5, 0.4822], ["Ga", 0.6667, 0.8333, 0.4822], ["Ga", 0.5, 0.0, 0.4822], ["Ga", 0.6667, 0.3333, 0.4822], ["Ga", 0.8333, 0.6667, 0.4822], ["Ga", 0.8333, 0.1667, 0.4822], ["N", 0.1667, 0.6667, 0.4687], ["N", 0.3333, 1.0, 0.4687], ["N", 0.1667, 0.1667, 0.4687], ["N", 0.3333, 0.5, 0.4687], ["N", 0.5, 0.8333, 0.4687], ["N", 0.5, 0.3333, 0.4687], ["N", 0.6667, 0.6667, 0.4687], ["N", 0.8333, 1.0, 0.4687], ["N", 0.6667, 0.1667, 0.4687], ["N", 0.8333, 0.5, 0.4687], ["N", 0.0, 0.8333, 0.4687], ["N", 1.0, 0.3333, 0.4687], ["Ga", 0.1667, 0.6667, 0.4274], ["Ga", 0.3333, 1.0, 0.4274], ["Ga", 0.1667, 0.1667, 0.4274], ["Ga", 0.3333, 0.5, 0.4274], ["Ga", 0.5, 0.8333, 0.4274], ["Ga", 0.5, 0.3333, 0.4274], ["Ga", 0.6667, 0.6667, 0.4274], ["Ga", 0.8333, 1.0, 0.4274], ["Ga", 0.6667, 0.1667, 0.4274], ["Ga", 0.8333, 0.5, 0.4274], ["Ga", 0.0, 0.8333, 0.4274], ["Ga", 1.0, 0.3333, 0.4274], ["N", 0.0, 0.5, 0.4139], ["N", 0.1667, 0.8333, 0.4139], ["N", 0.0, 0.0, 0.4139], ["N", 0.1667, 0.3333, 0.4139], ["N", 0.3333, 0.6667, 0.4139], ["N", 0.3333, 0.1667, 0.4139], ["N", 0.5, 0.5, 0.4139], ["N", 0.6667, 0.8333, 0.4139], ["N", 0.5, 0.0, 0.4139], ["N", 0.6667, 0.3333, 0.4139], ["N", 0.8333, 0.6667, 0.4139], ["N", 0.8333, 0.1667, 0.4139], ["Ga", 0.0, 0.5, 0.3726], ["Ga", 0.1667, 0.8333, 0.3726], ["Ga", 0.0, 0.0, 0.3726], ["Ga", 0.1667, 0.3333, 0.3726], ["Ga", 0.3333, 0.6667, 0.3726], ["Ga", 0.3333, 0.1667, 0.3726], ["Ga", 0.5, 0.5, 0.3726], ["Ga", 0.6667, 0.8333, 0.3726], ["Ga", 0.5, 0.0, 0.3726], ["Ga", 0.6667, 0.3333, 0.3726], ["Ga", 0.8333, 0.6667, 0.3726], ["Ga", 0.8333, 0.1667, 0.3726], ["N", 0.1667, 0.6667, 0.3591], ["N", 0.3333, 1.0, 0.3591], ["N", 0.1667, 0.1667, 0.3591], ["N", 0.3333, 0.5, 0.3591], ["N", 0.5, 0.8333, 0.3591], ["N", 0.5, 0.3333, 0.3591], ["N", 0.6667, 0.6667, 0.3591], ["N", 0.8333, 1.0, 0.3591], ["N", 0.6667, 0.1667, 0.3591], ["N", 0.8333, 0.5, 0.3591], ["N", 0.0, 0.8333, 0.3591], ["N", 1.0, 0.3333, 0.3591], ["H", 0.3333, 1.0, 0.3376], ["H", 0.1667, 0.1667, 0.3376], ["H", 0.3333, 0.5, 0.3376], ["H", 0.5, 0.8333, 0.3376], ["H", 0.6667, 0.6667, 0.3376], ["H", 0.6667, 0.1667, 0.3376], ["H", 0.8333, 0.5, 0.3376], ["H", 0.0, 0.8333, 0.3376], ["H", 1.0, 0.3333, 0.3376], ["Ga", 0.9959, 0.5152, 0.9994], ["Ga", 0.1443, 0.8006, 0.0001], ["Ga", 0.0046, 0.9976, 0.9983], ["Ga", 0.1896, 0.3436, 0.9949], ["Ga", 0.3375, 0.6635, 0.0036], ["Ga", 0.3286, 0.1594, 0.9971], ["Ga", 0.5197, 0.5073, 0.9979], ["Ga", 0.6683, 0.8293, 0.0069], ["Ga", 0.4941, 0.9925, 0.0009], ["Ga", 0.6624, 0.3273, 0.9986], ["Ga", 0.8117, 0.6536, 0.996], ["Ga", 0.8353, 0.1712, 0.0053], ["N", 0.1722, 0.6589, 0.0167], ["N", 0.3222, 0.9859, 0.0116], ["N", 0.167, 0.1683, 0.0122], ["N", 0.3474, 0.5026, 0.0137], ["N", 0.5035, 0.8342, 0.0149], ["N", 0.4958, 0.3266, 0.0123], ["N", 0.6694, 0.6705, 0.0179], ["N", 0.8366, 0.0024, 0.0123], ["N", 0.6622, 0.1592, 0.0136], ["N", 0.8223, 0.4943, 0.0139], ["N", 0.9894, 0.8243, 0.0125], ["N", 0.0054, 0.3411, 0.0095], ["Ga", 0.1673, 0.6665, 0.0563], ["Ga", 0.3302, 0.9983, 0.0535], ["Ga", 0.1678, 0.1678, 0.0533], ["Ga", 0.3359, 0.4994, 0.0543], ["Ga", 0.4994, 0.8336, 0.056], ["Ga", 0.499, 0.3326, 0.0534], ["Ga", 0.667, 0.6649, 0.057], ["Ga", 0.8355, 0.0003, 0.0554], ["Ga", 0.6647, 0.1668, 0.0552], ["Ga", 0.8311, 0.4999, 0.0543], ["Ga", 0.9972, 0.8311, 0.0537], ["Ga", 0.0045, 0.3379, 0.0536], ["N", 0.0, 0.5, 0.0683], ["N", 0.1667, 0.8333, 0.0683], ["N", 0.0, 0.0, 0.0683], ["N", 0.1667, 0.3333, 0.0683], ["N", 0.3333, 0.6667, 0.0683], ["N", 0.3333, 0.1667, 0.0683], ["N", 0.5, 0.5, 0.0683], ["N", 0.6667, 0.8333, 0.0683], ["N", 0.5, 0.0, 0.0683], ["N", 0.6667, 0.3333, 0.0683], ["N", 0.8333, 0.6667, 0.0683], ["N", 0.8333, 0.1667, 0.0683], ["Ga", 0.0, 0.5, 0.1095], ["Ga", 0.1667, 0.8333, 0.1095], ["Ga", 0.0, 0.0, 0.1095], ["Ga", 0.1667, 0.3333, 0.1095], ["Ga", 0.3333, 0.6667, 0.1095], ["Ga", 0.3333, 0.1667, 0.1095], ["Ga", 0.5, 0.5, 0.1095], ["Ga", 0.6667, 0.8333, 0.1095], ["Ga", 0.5, 0.0, 0.1095], ["Ga", 0.6667, 0.3333, 0.1095], ["Ga", 0.8333, 0.6667, 0.1095], ["Ga", 0.8333, 0.1667, 0.1095], ["N", 0.1667, 0.6667, 0.123], ["N", 0.3333, 1.0, 0.123], ["N", 0.1667, 0.1667, 0.123], ["N", 0.3333, 0.5, 0.123], ["N", 0.5, 0.8333, 0.123], ["N", 0.5, 0.3333, 0.123], ["N", 0.6667, 0.6667, 0.123], ["N", 0.8333, 1.0, 0.123], ["N", 0.6667, 0.1667, 0.123], ["N", 0.8333, 0.5, 0.123], ["N", 0.0, 0.8333, 0.123], ["N", 1.0, 0.3333, 0.123], ["Ga", 0.1667, 0.6667, 0.1643], ["Ga", 0.3333, 1.0, 0.1643], ["Ga", 0.1667, 0.1667, 0.1643], ["Ga", 0.3333, 0.5, 0.1643], ["Ga", 0.5, 0.8333, 0.1643], ["Ga", 0.5, 0.3333, 0.1643], ["Ga", 0.6667, 0.6667, 0.1643], ["Ga", 0.8333, 1.0, 0.1643], ["Ga", 0.6667, 0.1667, 0.1643], ["Ga", 0.8333, 0.5, 0.1643], ["Ga", 0.0, 0.8333, 0.1643], ["Ga", 1.0, 0.3333, 0.1643], ["N", 0.0, 0.5, 0.1778], ["N", 0.1667, 0.8333, 0.1778], ["N", 0.0, 0.0, 0.1778], ["N", 0.1667, 0.3333, 0.1778], ["N", 0.3333, 0.6667, 0.1778], ["N", 0.3333, 0.1667, 0.1778], ["N", 0.5, 0.5, 0.1778], ["N", 0.6667, 0.8333, 0.1778], ["N", 0.5, 0.0, 0.1778], ["N", 0.6667, 0.3333, 0.1778], ["N", 0.8333, 0.6667, 0.1778], ["N", 0.8333, 0.1667, 0.1778], ["Ga", 0.0, 0.5, 0.2191], ["Ga", 0.1667, 0.8333, 0.2191], ["Ga", 0.0, 0.0, 0.2191], ["Ga", 0.1667, 0.3333, 0.2191], ["Ga", 0.3333, 0.6667, 0.2191], ["Ga", 0.3333, 0.1667, 0.2191], ["Ga", 0.5, 0.5, 0.2191], ["Ga", 0.6667, 0.8333, 0.2191], ["Ga", 0.5, 0.0, 0.2191], ["Ga", 0.6667, 0.3333, 0.2191], ["Ga", 0.8333, 0.6667, 0.2191], ["Ga", 0.8333, 0.1667, 0.2191], ["N", 0.1667, 0.6667, 0.2326], ["N", 0.3333, 1.0, 0.2326], ["N", 0.1667, 0.1667, 0.2326], ["N", 0.3333, 0.5, 0.2326], ["N", 0.5, 0.8333, 0.2326], ["N", 0.5, 0.3333, 0.2326], ["N", 0.6667, 0.6667, 0.2326], ["N", 0.8333, 1.0, 0.2326], ["N", 0.6667, 0.1667, 0.2326], ["N", 0.8333, 0.5, 0.2326], ["N", 0.0, 0.8333, 0.2326], ["N", 1.0, 0.3333, 0.2326], ["H", 0.3333, 1.0, 0.2541], ["H", 0.1667, 0.1667, 0.2541], ["H", 0.3333, 0.5, 0.2541], ["H", 0.5, 0.8333, 0.2541], ["H", 0.6667, 0.6667, 0.2541], ["H", 0.6667, 0.1667, 0.2541], ["H", 0.8333, 0.5, 0.2541], ["H", 0.0, 0.8333, 0.2541], ["H", 1.0, 0.3333, 0.2541], ["Tb", 0.0091, 0.5843, 0.7664], ["P", 0.4121, 0.8241, 0.944], ["O", 0.1199, 0.7315, 0.8712], ["N", 0.1606, 0.0051, 0.6811], ["N", 0.8519, 0.2367, 0.6313], ["O", 0.444, 0.082, 0.8188], ["Tb", 0.886, 0.0994, 0.8492], ["O", 0.7485, 0.1297, 0.8229], ["O", 0.1587, 0.7235, 0.7978], ["O", 0.1096, 0.2578, 0.8377], ["O", 0.8987, 0.1082, 0.6875], ["O", 0.9215, 0.9312, 0.8032], ["Tb", 0.4565, 0.55, 0.9319], ["Tb", 0.7696, 0.5079, 0.9343], ["Tb", 0.1409, 0.1739, 0.932], ["N", 0.7689, 0.1654, 0.8851], ["N", 0.1359, 0.9953, 0.9054], ["O", 0.9023, 0.7119, 0.9145], ["P", 0.0026, 0.3621, 0.6396], ["P", 0.4748, 0.3696, 0.8852], ["O", 0.3662, 0.695, 0.9643], ["Tb", 0.3565, 0.046, 0.6614], ["N", 0.1577, 0.5373, 0.7284], ["Tb", 0.9845, 0.8253, 0.8738], ["O", 0.6193, 0.3728, 0.7285], ["O", 0.8047, 0.6451, 0.6295], ["Tb", 0.114, 0.4836, 0.9376], ["Tb", 0.1872, 0.9466, 0.723], ["P", 0.6657, 0.6409, 0.6405], ["N", 0.3247, 0.2166, 0.632], ["Tb", 0.9776, 0.3124, 0.719], ["O", 0.7849, 0.4609, 0.7874], ["P", 0.8734, 0.7553, 0.7304], ["O", 0.678, 0.6557, 0.6724], ["O", 0.5308, 0.3304, 0.8591], ["O", 0.8481, 0.3878, 0.7398], ["N", 0.3826, 0.4295, 0.7506], ["O", 0.9424, 0.7375, 0.7029], ["O", 0.5103, 0.3179, 0.6704], ["Tb", 0.3762, 0.8626, 0.805], ["N", 0.0247, 0.6436, 0.9687], ["N", 0.8028, 0.8554, 0.8515], ["O", 0.0182, 0.4346, 0.7977], ["N", 0.5557, 0.392, 0.9144], ["P", 0.6965, 0.2931, 0.7282], ["O", 0.9889, 0.9899, 0.6332], ["N", 0.3078, 0.247, 0.8893], ["O", 0.6026, 0.9628, 0.7175], ["N", 0.6471, 0.5839, 0.9657], ["O", 0.4193, 0.0368, 0.713], ["Tb", 0.0503, 0.583, 0.8362], ["P", 0.8372, 0.8027, 0.8227], ["O", 0.2796, 0.5701, 0.909], ["Tb", 0.3214, 0.7623, 0.8811], ["O", 0.3899, 0.7048, 0.6311], ["N", 0.2605, 0.585, 0.8451], ["P", 0.2667, 0.0766, 0.8842], ["Tb", 0.3689, 0.6358, 0.7489], ["Tb", 0.8007, 0.2615, 0.7866], ["O", 0.201, 0.0355, 0.854], ["O", 0.7012, 0.6964, 0.8066], ["Tb", 0.5761, 0.1029, 0.8553], ["Tb", 0.684, 0.8277, 0.7039], ["O", 0.1182, 0.3297, 0.6281], ["Tb", 0.0773, 0.841, 0.9399], ["Tb", 0.0051, 0.0572, 0.7658], ["N", 0.2448, 0.39, 0.957], ["P", 0.4162, 0.3536, 0.6515], ["P", 0.9044, 0.3001, 0.8953], ["O", 0.6734, 0.7698, 0.6268], ["Tb", 0.5133, 0.6697, 0.8348], ["Tb", 0.6155, 0.5006, 0.7789], ["O", 0.673, 0.3042, 0.9612], ["O", 0.2064, 0.2349, 0.7873], ["Tb", 0.2662, 0.5825, 0.6834], ["N", 0.5302, 0.4951, 0.6305], ["O", 0.4347, 0.2613, 0.7773], ["O", 0.5884, 0.8668, 0.6649], ["O", 0.5045, 0.8124, 0.9221], ["N", 0.2178, 0.1422, 0.7407], ["N", 0.5094, 0.9919, 0.6333], ["Tb", 0.203, 0.4011, 0.8736], ["O", 0.3204, 0.1371, 0.9586], ["O", 0.4202, 0.6857, 0.7941], ["Tb", 0.1072, 0.1628, 0.6651], ["O", 0.0327, 0.5058, 0.6278], ["O", 0.2808, 0.8173, 0.9318], ["O", 0.923, 0.7286, 0.8293], ["O", 0.4207, 0.8984, 0.7553], ["O", 0.4929, 0.9659, 0.961], ["O", 0.1809, 0.8725, 0.6302], ["Tb", 0.4935, 0.1668, 0.9324], ["Tb", 0.7198, 0.1034, 0.668], ["N", 0.3992, 0.0561, 0.8895], ["N", 0.0284, 0.2788, 0.9104], ["O", 0.466, 0.6529, 0.7082], ["O", 0.9288, 0.1953, 0.7584], ["O", 0.7292, 0.2578, 0.6985], ["N", 0.3306, 0.8124, 0.673], ["O", 0.901, 0.9114, 0.7279], ["O", 0.8902, 0.4038, 0.917], ["O", 0.9836, 0.3984, 0.869], ["O", 0.0128, 0.9882, 0.9602], ["P", 0.5147, 0.0129, 0.7338], ["O", 0.9845, 0.7733, 0.7533], ["Tb", 0.2186, 0.4334, 0.8058], ["Tb", 0.3521, 0.2175, 0.8234], ["Tb", 0.0062, 0.8219, 0.6573], ["N", 0.3263, 0.3947, 0.6718], ["O", 0.0377, 0.388, 0.6712], ["O", 0.4341, 0.4532, 0.8176], ["Tb", 0.51, 0.4695, 0.7077], ["P", 0.4474, 0.8425, 0.6507], ["N", 0.6245, 0.1586, 0.7488], ["P", 0.3146, 0.2692, 0.7612], ["N", 0.7107, 0.6585, 0.735], ["O", 0.4628, 0.5067, 0.8812], ["O", 0.4838, 0.871, 0.8478]]}, "definitions": "The barrier for holes is the channel's valence edge less the insulator's, and that for electrons is the insulator's conduction edge less the channel's. By our own rule, the glass's valence edge passes over one filled level for every 20 anions, which in oxides usually puts it 0.2 to 0.7 eV under the highest, and with nitrogen can put it further. Its conduction edge passes over up to as many empty levels that are spread over fewer than ten atoms.", "run_times": ["r²SCAN and HSE06 on the channel's crystal in our DFT code (4 atoms): 11 s on 16 vCPUs (Intel Xeon).", "melt, quench and vibrations of the glass with PET-MAD, 6 runs (103 atoms): 899 to 2,210 s each on 4 vCPUs (AMD EPYC, Intel Xeon).", "r²SCAN relaxation of the glass in our DFT code, 6 runs (103 atoms): 156 to 499 s each on 16 vCPUs (AMD EPYC, Intel Xeon).", "levels of the glass in our DFT code, once with HSE06 and twice with dielectric-dependent PBE0, 6 runs (103 atoms): 194 to 266 s each on 16 vCPUs (AMD EPYC).", "melt and quench of the insulator on the channel with PET-MAD, 10 runs (286 atoms): 1,397 to 1,764 s each on 16 vCPUs (AMD EPYC).", "r²SCAN relaxation of the stack in our DFT code, 10 runs (376 atoms): 423 to 1,496 s each on 16 vCPUs (AMD EPYC, Intel Xeon)."]}